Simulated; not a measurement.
{"formula": "Hf2TiIn3", "space_group": "Cmmm", "property": "plasma frequency and Fermi velocity", "method": {"name": "r²SCAN", "program": "The DFT code and BoltzTraP2 26.3.1", "known_error": "In our tests on 28 metals, its plasma frequencies missed the measured ones by 13% in the median and were mostly too high, most of all in the magnets Fe and FeSn, at 1.7 and 2.6 times the measured."}, "notes": ["BoltzTraP2 interpolated the bands from 972 irreducible k-points. The sums over the Fermi surface are at 300 K, without spin–orbit coupling. The plasma frequency is Drude's, unscreened. All electrons are taken to have one mean free path λ, which isn't calculated. Correlations that make electrons heavier are left out.", "These are the figures of the magnetic order that is given, and can change much with that order.", "The remaining notes are on the crystal's structure and ground state.", "r²SCAN can give a metal moments that are too large, or that the real one lacks, and can choose the wrong order."], "structure": {"cell": {"a": 4.329, "b": 12.967, "c": 4.419}, "sites": [["Hf", "4i", 0, 0.3356, 0], ["Ti", "2a", 0, 0, 0], ["In", "2c", 0.5, 0, 0.5], ["In", "4j", 0, 0.1644, 0.5]], "relaxed_in": "r²SCAN", "starting_structure": "a calculated one from the Alexandria database"}, "values": {"plasma_frequency_eV": 3.81, "rms_fermi_velocity_1e5_m_per_s": 4.77, "resistivity_times_mean_free_path_1e-16_ohm_m2": 17.1, "lowest_plasma_frequency_eV": 2.7, "highest_plasma_frequency_eV": 4.43, "resistivity_times_mean_free_path_along_best_axis_1e-16_ohm_m2": 12.5, "resistivity_times_mean_free_path_along_worst_axis_1e-16_ohm_m2": 33.5}, "ground_state": {"method": "r²SCAN", "program": "dft", "energy_above_hull_meV_per_atom": 0, "magnetic_order": "antiferromagnetic"}, "notes_on_the_results": {"notes": ["The plasma frequency is 4.43 eV along a, 4.09 along b and 2.70 along c, with a root mean square of 3.81. On their own k-mesh, these sums have 0.51 states per eV and atom at the Fermi level.", "The resistivity times λ is 12.5 × 10⁻¹⁶ Ω m² along a, 15.3 along b and 33.5 along c, with a harmonic mean of 17.1."]}, "run_times": {"this_property": ["r²SCAN single point with band energies, 8 runs (12 atoms, 400 k-points, spin-polarised): from 23 s (bands at 66 k-points) to 95 s (bands at 320 k-points) on 16 vCPUs (AMD EPYC), summing to 8.4 min.", "BoltzTraP2, band interpolation and Boltzmann transport, 4 runs (12 atoms): from 4 s (16 bands, 66 irreducible k-points) to 10 s (18 bands, 972 irreducible k-points) on 4 vCPUs (AMD EPYC), summing to 26 s.", "Together these used 2.3 vCPU-hours."]}}